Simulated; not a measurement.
{"property": "XPS core-level shifts at a defect", "host": "monoclinic ZrO₂", "formula": "ZrO2", "space_group": "P2_1/c", "defect": "La on a site of Zr next to an interstitial H", "symbol": "La_Zr–H_i(0)", "charge": 0, "series": ["Core-level shifts of the host's atoms around a guest on a site of Zr next to an interstitial H in monoclinic ZrO₂"], "method": "Every value is calculated by DFT, and not measured, in the plane-wave PAW program VASP 6.6.1. The cell has 144 sites, on a lattice from r²SCAN in our DFT code, with one mean-value k-point, a cutoff of 410 eV and the PAW files H, La, O and Zr_sv. The start is the lowest state of this charge in an earlier search of many sites, shapes and spins, in r²SCAN and HSE06. Its relaxation is in the meta-GGA r²SCAN, as a closed shell. That state's bonds, charges and core levels are used to choose at most three atoms, within 5.5 Å of the defect. On that structure, r²SCAN, the screened hybrid HSE06 and the GGA PBEsol give each one's binding energy as the difference of two total energies (ΔSCF), without and with a whole core hole. Its electron leaves the cell, the valence electrons relax, and the atoms and the other core electrons are held. The hole has no spin, and there is no spin–orbit coupling. Such an energy holds a constant of the PAW file, so only its shift is given, from a reference in the same supercell. Our own code aligns each cell with the perfect one by its far atoms' core levels, and takes out the potential of a charged defect's images, as Kumagai and Oba's point charges (Phys. Rev. B 89, 195205) in the crystal's calculated static permittivity. Bader charges are from critic2, with the smooth valence density summed in the whole density's basins, so they can differ from all-electron ones. The warm-ups start from neutral atoms' density, which in a charged cell draws a harmless warning from VASP's mixer (BRMIX).", "definitions": "A positive shift is to a higher binding energy. It's that between two peaks of one sample, with one Fermi level, in the limit of few defects. A defect that moves the Fermi level also moves all the peaks together, which isn't counted. A charged defect's own potential is counted, with no screening by free carriers or by a nearby defect of the other sign. The initial-state part is from the Kohn–Sham core level in the ground state, and the screening part is the rest, which is negative where the electrons screen the hole better than at the reference. The final state is the one that an SCF with a closed shell reached, and there are no satellites, widths or intensities. Few atoms lie beside a dilute defect, so a shift doesn't show that its peak could be seen. A small v is a vacancy.", "lab_check": "This method missed its lab check, whose mark was a mean miss of 25%. On 36 shifts of a host's atom with one or two known bonds changed, r²SCAN's mean miss was 0.63 eV, or 56% of the measured shifts' mean size (59% in HSE06 and 52% in PBEsol). Of the 34 that were measured at 0.3 eV or more, it gave 33 the right sign and 1 almost no shift, but it gave the smaller shift of Si–H in silicon the wrong sign. All are lines of O, C, Si, Ge or As, so no metal's line was checked, and none was measured at a lone defect in a bulk crystal. They are of the same bond at a surface, at an interface or in a film, where its strain, screening and charge differ. Our shift was too large in 13 of the 14 where our defect was charged (mostly O–H), and too small in 15 of the 22 where it was neutral. On 6 shifts between two forms of a guest, mostly in heavily doped or implanted samples, r²SCAN's mean miss was 2.55 eV (89%), with every sign right. Most of that miss is from two shifts in SiO₂ between forms of opposite charge, which it made about 2.5 times too large.", "known_error": "In our tests in r²SCAN, a cell about twice as large moved 35 shifts at 16 charged defects by a mean 0.02 eV (1.5% of their mean size) and at most 0.08, and 12 shifts at 6 neutral ones by a mean 0.04 eV (6%) and at most 0.15, at a deep defect in silicon. A cutoff of 600 eV with harder PAW files for the light elements moved 20 shifts by a mean 0.01 eV (0.7%). Like atoms' core levels in the perfect cells differ by up to 0.04 eV, and mostly by under 0.01, so a shift of under 0.1 eV means little. Searching 61 defects again, with three times the random moves, found a lower state at 7 of their 183 stable charges (4%).", "notes": ["H has no core level.", "La's own line isn't given, as charge that falls into its 4f shell splits that line."], "lines": [{"line": "O 1s", "atom": "O3", "which": "an O that is bonded to H, and is on or near a site of its own, 1.0 Å from the nearest part of the defect", "neighbours_in_r²SCAN": "1 H at 0.98 Å, 2 Zr at 2.20 Å, 1 La at 2.46 Å and 1 O at 2.55 Å", "Bader_charge_in_r²SCAN_e": -1.38, "against": "the line of O on the same kind of site in the perfect crystal", "shift_eV": {"r²SCAN": 1.8, "HSE06": 1.84, "PBEsol": 1.65}, "shift_from_the_mean_line_of_all_its_sites_eV": {"r²SCAN": 1.58, "HSE06": 1.59, "PBEsol": 1.42}, "agreement_between_methods": "The three methods agree on the sign. They span 0.19 eV, or 11% of their mean size.", "parts_in_r²SCAN_eV": {"initial_state": 1.06, "screening": 0.74}, "alignment_and_images_included_in_r²SCAN_eV": 0.08, "reference_sites_in_r²SCAN": [{"share": 0.5, "neighbours": "4 Zr at 2.15 to 2.27 Å", "Bader_charge_e": -1.36, "shift_from_the_mean_eV": 0.22}, {"is_this_atom's": true, "share": 0.5, "neighbours": "3 Zr at 2.05 to 2.16 Å", "Bader_charge_e": -1.3, "shift_from_the_mean_eV": -0.22}]}, {"line": "Zr 3d", "atom": "Zr9", "which": "the Zr whose bonds the defect changes most, or one of several such, which is on or near a site of its own, 2.3 Å from the nearest part of the defect", "neighbours_in_r²SCAN": "7 O at 2.12 to 2.20 Å and 1 H at 2.32 Å", "Bader_charge_in_r²SCAN_e": 2.65, "against": "the line of Zr in the perfect crystal", "shift_eV": {"r²SCAN": 0.19, "HSE06": 0.2, "PBEsol": 0.18}, "agreement_between_methods": "The three methods agree on the sign. They span 0.02 eV, or 11% of their mean size.", "parts_in_r²SCAN_eV": {"initial_state": 0.19, "screening": 0.0}, "alignment_and_images_included_in_r²SCAN_eV": 0.08, "reference_sites_in_r²SCAN": [{"neighbours": "7 O at 2.05 to 2.27 Å", "Bader_charge_e": 2.66}]}, {"line": "O 1s", "atom": "O5", "which": "of the O at and around the defect, the one with the largest negative initial-state shift, which is on or near a site of its own, 2.3 Å from the nearest part of the defect", "neighbours_in_r²SCAN": "2 Zr at 1.99 to 2.10 Å and 1 La at 2.25 Å", "Bader_charge_in_r²SCAN_e": -1.29, "against": "the line of O on the same kind of site in the perfect crystal", "shift_eV": {"r²SCAN": -0.34, "HSE06": -0.36, "PBEsol": -0.32}, "shift_from_the_mean_line_of_all_its_sites_eV": {"r²SCAN": -0.57, "HSE06": -0.61, "PBEsol": -0.54}, "agreement_between_methods": "The three methods agree on the sign. They span 0.04 eV, or 12% of their mean size.", "parts_in_r²SCAN_eV": {"initial_state": -0.38, "screening": 0.04}, "alignment_and_images_included_in_r²SCAN_eV": 0.08, "reference_sites_in_r²SCAN": [{"share": 0.5, "neighbours": "4 Zr at 2.15 to 2.27 Å", "Bader_charge_e": -1.36, "shift_from_the_mean_eV": 0.22}, {"is_this_atom's": true, "share": 0.5, "neighbours": "3 Zr at 2.05 to 2.16 Å", "Bader_charge_e": -1.3, "shift_from_the_mean_eV": -0.22}]}], "structure_in_r²SCAN": {"shape": "One H lies between the sites, with 1 O at 0.98 Å. One La lies on a 7-fold site of Zr, with 7 O at 2.25 to 2.46 Å. Those two atoms are 3.16 Å apart.", "largest_force_eV_per_Å": 0.03, "triplet_above_the_closed_shell_at_this_structure_and_k_point_eV": 4.29, "nearest_and_most_shifted_atoms": {"columns": "atom, x, y and z (Å from the defect's middle), Bader charge (e), and initial-state shift (eV; O 1s and Zr 3d) from its own site in the perfect crystal, or for one of the defect's own atoms from its reference", "rows": ["H1 0.757 0.874 1.075 +0.66 –", "La2 -0.757 -0.874 -1.075 +2.16 –", "O3 0.175 0.087 0.996 -1.38 +1.06", "O4 0.471 2.460 1.886 -1.32 +0.12", "O5 0.420 0.909 -1.787 -1.29 -0.38", "O6 1.111 -2.020 -0.553 -1.30 -0.19", "O7 -1.618 -2.418 -2.557 -1.35 -0.18", "O8 2.359 0.249 2.621 -1.36 +0.07", "Zr9 -1.398 1.465 1.688 +2.65 +0.19", "O10 2.770 0.341 -0.017 -1.37 +0.03", "O11 -2.028 -2.448 0.269 -1.35 -0.10", "O12 -2.441 0.415 0.117 -1.35 -0.10", "O13 -2.031 0.342 -2.756 -1.35 -0.24", "Zr14 1.839 -1.331 1.250 +2.63 -0.05", "O15 -0.526 0.749 3.548 -1.30 +0.00", "Zr16 1.223 1.823 3.840 +2.66 +0.05", "O17 -2.360 2.953 2.853 -1.35 +0.28", "O18 2.848 -2.305 2.859 -1.35 +0.18"]}, "primitive_cell_Å": ["5.1534 0.0000 -0.0098", "0.0000 5.2249 0.0000", "-0.8617 0.0000 5.2606"], "supercell_matrix": [[-1, -2, -1], [1, -2, 1], [-2, 1, 1]], "nearest_image_Å": 12.5}, "run_times": ["r²SCAN relaxation in VASP, with core levels and a triplet's single point (145 atoms): 1,289 s on 16 vCPUs (AMD EPYC).", "r²SCAN relaxation of the perfect cell in VASP, with core levels and Bader charges (144 atoms): 405 s on 16 vCPUs (AMD EPYC).", "r²SCAN single point in VASP, and its Bader charges in critic2, 2 runs (144 to 145 atoms): 312 to 378 s each on 16 vCPUs (AMD EPYC).", "r²SCAN single points without a core hole and with each, in VASP, from a semilocal warm-up, 3 runs (144 to 145 atoms): 577 to 2,933 s each on 16 vCPUs (AMD EPYC, Intel Xeon).", "HSE06 single point without a core hole, in VASP, from a semilocal warm-up, 2 runs (144 to 145 atoms): 1,351 to 1,412 s each on 16 vCPUs (AMD EPYC).", "HSE06 single point with a core hole, in VASP, from a semilocal warm-up, 6 runs (144 to 145 atoms): 1,145 to 2,145 s each on 16 vCPUs (AMD EPYC).", "PBEsol single points without a core hole and with each, in VASP, from a semilocal warm-up, 3 runs (144 to 145 atoms): 239 to 996 s each on 16 vCPUs (AMD EPYC).", "PBEsol single point without a core hole, in VASP, from a semilocal warm-up (144 atoms): 140 s on 16 vCPUs (AMD EPYC)."]}